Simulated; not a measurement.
{"formula": "YAuZn4", "space_group": "P-6m2", "property": "plasma frequency and Fermi velocity", "method": {"name": "r²SCAN", "program": "The DFT code and BoltzTraP2 26.3.1", "known_error": "In our tests on 28 metals, its plasma frequencies missed the measured ones by 13% in the median and were mostly too high, most of all in the magnets Fe and FeSn, at 1.7 and 2.6 times the measured."}, "notes": ["BoltzTraP2 interpolated the bands from 396 irreducible k-points. The sums over the Fermi surface are at 300 K, without spin–orbit coupling. The plasma frequency is Drude's, unscreened. All electrons are taken to have one mean free path λ, which isn't calculated. Correlations that make electrons heavier are left out."], "values": {"plasma_frequency_eV": 5.08, "rms_fermi_velocity_1e5_m_per_s": 7.18, "resistivity_times_mean_free_path_1e-16_ohm_m2": 15.0, "lowest_plasma_frequency_eV": 4.73, "highest_plasma_frequency_eV": 5.71, "resistivity_times_mean_free_path_along_best_axis_1e-16_ohm_m2": 12.8, "resistivity_times_mean_free_path_along_worst_axis_1e-16_ohm_m2": 16.5}, "structure": {"cell": {"a": 5.27, "c": 4.307}, "sites": [["Y", "1a", 0, 0, 0], ["Au", "1c", "1/3", "2/3", 0], ["Zn", "1e", "2/3", "1/3", 0], ["Zn", "3k", 0.5028, 0.4972, 0.5]], "relaxed_in": "r²SCAN", "starting_structure": "a calculated one, made by putting other elements into a structure from the Materials Project or the Crystallography Open Database and relaxing it with the learned potential PET-OMat"}, "ground_state": {"method": "r²SCAN", "program": "dft", "energy_above_hull_meV_per_atom": 17, "magnetic_order": "none"}, "notes_on_the_results": {"notes": ["The plasma frequency is 4.73 eV in the ab plane and 5.71 along c, with a root mean square of 5.08. On their own k-mesh, these sums have 0.33 states per eV and atom at the Fermi level.", "The resistivity times λ is 16.5 × 10⁻¹⁶ Ω m² in the ab plane and 12.8 along c, with a harmonic mean of 15.0."]}, "run_times": {"this_property": ["r²SCAN single point with band energies, 4 runs (6 atoms, 576 k-points): from 14 s (bands at 72 k-points) to 38 s (bands at 320 k-points) on 4 vCPUs (AMD EPYC), summing to 1.7 min.", "r²SCAN single point with band energies (6 atoms, 576 k-points, bands at 396 k-points): 11 s on 16 vCPUs (AMD EPYC).", "BoltzTraP2, band interpolation and Boltzmann transport, 3 runs (6 atoms, 5 bands): from 11 s (72 irreducible k-points) to 13 s (396 irreducible k-points) on 4 vCPUs (Intel Xeon), summing to 35 s.", "Together these used 12 vCPU-minutes."]}}